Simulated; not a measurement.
{"formula": "HfZr4", "space_group": "Imma", "property": "optical response and colour of a metal", "method": {"name": "r²SCAN", "program": "dft", "known_error": "In our tests on 21 metals, its reflectance near 633 nm missed the measured one by 4 percentage points in the median, but by 19 to 28 in copper, TiN and AuAl₂, and in an earlier test by 38 in VN."}, "notes": ["The spectrum is that of independent particles, without local fields or spin–orbit coupling. The free electrons' damping isn't calculated, but taken as 0.1 eV. The transitions between bands are smeared by 0.1 eV, and their lifetimes, which would smooth peaks and dips, are left out.", "A reflectance is a flat surface's at normal incidence, and the colour is that of its mirror reflection in daylight. They and ε are means over polarisations. The film is free-standing and has that mean ε, and the sunlight is AM1.5G. The sphere is far smaller than the wavelength, and a value for a range is a mean over photon energy.", "The lowest plasmon is taken as the first energy at which ε₁ rises through zero with an ε₂ under 2, or under 5 if that zero is sharp. The strongest peak of energy loss can lie far higher. Over 8 eV ε₁ often grazes zero, so the plasmon can be many eV wide, and another zero could have counted. Its energy hasn't been tested against measurement."], "structure": {"cell": {"a": 4.916, "b": 6.281, "c": 14.908}, "sites": [["Hf", "4e", 0, 0.25, 0.3956], ["Zr", "4a", 0, 0, 0], ["Zr", "4e", 0, 0.25, 0.6021], ["Zr", "8h", 0, 0.0005, 0.2026]], "relaxed_in": "r²SCAN", "starting_structure": "a calculated one from the Alexandria database"}, "values": {"unscreened_plasma_energy_of_free_electrons_eV": 3.67, "least_unscreened_plasma_energy_over_polarisations_eV": 3.24, "polarisation_of_plasmon_and_onset": "along b", "lowest_plasmon_eV": 8.06, "interband_onset_eV": null, "reflectance_percent": {"450 nm": 55, "550 nm": 55, "633 nm": 58, "650 nm": 58}, "permittivity_at_633_nm": {"ε1": -2.1, "ε2": 24}, "interband_ε2": {"0.5 eV": 80, "0.75 eV": 57, "1 eV": 36, "1.25 eV": 31, "1.5 eV": 30, "2 eV": 23, "3 eV": 17, "5 eV": 7.4}, "plasmonic_quality_−ε1/ε2_at_633_nm": 0.09, "colour_CIELAB": {"L*": 80, "a*": 1, "b*": 1, "C*": 2}, "sunlight_absorbed_by_an_opaque_piece_percent": 39, "daylight_through_a_10_nm_film_percent": 20, "width_of_hyperbolic_range_eV": 0.0, "absorption_of_a_small_sphere_in_water_um2_per_um3": {"400 to 700 nm": 13, "700 to 1350 nm": 4.8}, "mean_interband_ε2_from_800_to_2500_nm": 44}, "ground_state": {"method": "r²SCAN", "program": "dft", "energy_above_hull_meV_per_atom": 56, "magnetic_order": "none"}, "notes_on_the_results": {"notes": ["The free electrons' plasma energy is 3.67 eV (3.8 along a, 3.9 along b and 3.2 along c). The plasmon is given for light polarised along b, where the crystal conducts best. That polarisation's ε₁ first rises through zero at 1.21 eV, but with an ε₂ of 24 that is too damped to count as a plasmon. The lowest zero that is sharp, or has little loss, is the plasmon at 8.06 eV.", "For light polarised along b, the ε₂ of the transitions between bands is already over 1 at 0.3 eV, the lowest energy that is looked at, so no onset is given. A clear window, in which it stays under 1 just above the plasmon, is looked for only where the plasmon lies under 5 eV.", "At 633 nm, by axis, ε is −6.4 + 24i along a, 3.0 + 24i along b and −2.9 + 23i along c. Depending on the polarisation, it reflects 62% along a, 55% along b and 58% along c, a contrast of 8 points by the unrounded values.", "The absorption of a small sphere of it in water has no strong, clear peak between 0.5 and 5 eV, but rises to 72 μm² per μm³ by 5 eV. The sphere's plasmon needs ε₁ near −3.5 and a small ε₂.", "From 1.22 eV to 2.33 eV, ε₁ is negative for one polarisation and positive for another. But to count as hyperbolic it has to be larger in size than ε₂ in both, and no such range is 0.05 eV wide. Within that stretch it comes nearest at 1.76 eV, where ε is −5.2 + 25i along a, 5.0 + 22i along b and −6.2 + 26i along c."]}, "run_times": {"this_property": ["r²SCAN single point with independent-particle optics (10 atoms, 243 k-points, 191 bands, k·p interpolation between the k-points): 3.4 min on 4 vCPUs (AMD EPYC)."]}}